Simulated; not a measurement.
{"formula": "RbTlSnSe3", "space_group": "C2/m", "property": "Mössbauer parameters", "of": {"nucleus": "119Sn"}, "method": {"name": "r²SCAN+rVV10", "program": "dft", "known_error": "In our tests its isomer shifts missed 27 measured ones by 0.12 mm/s on average, and its splittings were typically a quarter off, and too large for tin(II)."}, "notes": ["The parameters are for atoms at rest. Velocities are for the γ ray of 23.87 keV. The splitting has the sign of eQVzz, for the excited level's tabulated quadrupole moment Q of −132 mb (Stone, IAEA, INDC(NDS)-0833, 2021).", "The isomer shift is against CaSnO₃ or SnO₂, from the density at the nucleus by a straight line that is fitted to the measured shifts of 27 sites. How well it ranks similar crystals hasn't been tested.", "Spin–orbit coupling is left out, which can move the gradients at and beside Tl and Sn. In our tests it moved some heavy elements' by next to nothing, and Bi's in Bi₂Se₃ by over half.", "The remaining notes are on the crystal's structure and ground state.", "The gap in r²SCAN+rVV10 is typically 20 to 30% too narrow, by our tests."], "values": {"sites": {"Sn": {"isomer_shift_mm_per_s": 1.52, "quadrupole_splitting_mm_per_s": 1.02, "Vzz_1e21_V_per_m2": -11.3, "asymmetry": 0.74, "Vzz_axis": "at 29° to its shortest bond (to Se)"}}}, "structure": {"cell": {"a": 13.692, "b": 7.121, "c": 9.828, "beta": 121.95}, "sites": [["Rb", "4i", 0.0955, 0, 0.3789], ["Tl", "4i", 0.3189, 0, 0.1818], ["Sn", "4i", 0.376, 0, 0.812], ["Se", "4g", 0, 0.2294, 0], ["Se", "4i", 0.1868, 0, 0.7876], ["Se", "4i", 0.3956, 0, 0.575]], "relaxed_in": "r²SCAN+rVV10", "starting_structure": "a calculated one, made by putting other elements into a structure from the Materials Project or the Crystallography Open Database and relaxing it with the learned potential PET-OMat"}, "ground_state": {"method": "r²SCAN+rVV10", "program": "dft", "energy_above_hull_meV_per_atom": 46, "magnetic_order": "none"}, "notes_on_the_results": {"notes": ["By Löwdin's projections, Sn's valence shell holds 1.23 s and 2.10 p electrons, of which the p orbital along the axis of Vzz holds 0.73 electrons, and the two across it 0.69 each on average. These counts move charge from anions to cations, so they compare only between sites with like neighbours, and to about 0.03 electron. In our tests an imbalance of under 0.2 electron followed the gradient poorly. In a few test crystals an s electron was worth about +3.6 mm/s of shift, and a p electron −0.4."]}, "run_times": {"this_property": ["r²SCAN+rVV10 single point with electric field gradients (12 atoms, 108 k-points): 25 s on 16 vCPUs (Intel Xeon).", "r²SCAN+rVV10 single point (12 atoms, 108 k-points): 28 s on 16 vCPUs (Intel Xeon).", "Together these used 14 vCPU-minutes."]}}